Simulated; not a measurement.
{"step": "CH3CH* → CH3C* + H*", "face": "Mo(111)", "about": "Part of a network of reactions for the thermal atomic layer deposition of Mo on itself. The slab was cut from the crystal at rev-vdW-DF2's lattice (a = 3.149 Å), and is 9.7 Å thick, with its lowest 50% of atoms held. In rev-vdW-DF2 its surface energy is 8% above that of the lowest face that was tried, (110). In rev-vdW-DF2's tests of this slab with Cl, CO and an adatom, a finer k-mesh than the energies' moved an energy of adsorption by up to 0.03 eV (1.5%), a wider cell (where the site was the same) by 0.010 eV (0.6%), and more held layers by 0.06 eV (3.7%), where the percentages are of those energies' mean size.", "method": "Plane-wave PAW DFT in our DFT code. rev-vdW-DF2 made the structures and vibrations, from starts that learned potentials proposed, and r²SCAN+rVV10, optB88-vdW and RPBE are single points on those structures. optB88-vdW is close kin to rev-vdW-DF2, so their agreement shows little, and RPBE has no dispersion, so it binds large fragments too weakly. A star marks what is adsorbed. Each fragment is alone in its cell on a clean face, where a film that grows is crowded and rough. Energies are electronic, with no zero-point energy unless they say so. The slab is Mo84, with its lowest 42 atoms held, in a cell of 1.20 nm² by 25 Å, with a dipole correction. Its k-mesh is 2×2 shifted for structures and 3×3 shifted for energies, which are extrapolated from a Gaussian smearing of 0.2 eV. Each energy had a search for lower electronic states. rev-vdW-DF2's also tested for a magnet, and the other methods have spin only where it found one. Wavenumbers are with the slab held still, so by the reduced mass the stretch of a bond to one of its atoms is too low, by up to about half where that atom is much the lighter. Reactants and products are each at their lowest found, and apart, from runs that aren't among those timed here. Atoms count as bonded within 1.22 times the sum of their covalent radii plus 0.1 Å, and hollows of different stacking aren't told apart.", "search": "The learned potential PET-MAD began 18 scans and 40 guesses with the bonds half made, and refined the lowest, which it also tried at 24 other places. Another learned potential climbed from 32 copies of the lowest tops. DFT tried 2 of the lowest paths, and a lower one may exist. Moves between sites and conformers are taken to be faster than the step. One calculator jumped between all these structures, which is the likely cause of any warning on its trajectory's energy.", "known_errors": ["Against 15 barriers of small molecules on Ru, Rh, Ir and NiAl, derived from measurements (three are those of functionals that match molecular beams, one of them RPBE), the mean absolute error was 0.41 eV (46% of the mean size) in rev-vdW-DF2, 0.50 (55%) in r²SCAN+rVV10, 0.35 (39%) in optB88-vdW and 0.16 (18%) in RPBE. On average rev-vdW-DF2 put the 7 from the gas 0.56 eV (77%) too low, the 5 splittings on the surface 0.29 eV (31%) too low and the 3 recombinations 0.28 eV (22%) too high. In rev-vdW-DF2, 29 differences between them of over 0.2 eV (0.87 on average) were 58% off, and 86% had the right sign. So rev-vdW-DF2 missed our pass mark (0.2 eV and 25%, with differences under 50% off and 85% right in sign). RPBE met it. Trends between faces are barely tested. No measured case had a halogen, a precursor or a large ligand, or was on Mo or a silicide.", "A random 162 steps were searched again on PET-MAD alone, about three times as hard and from another seed. In rev-vdW-DF2 its top was over 0.1 eV lower (about 14% of a typical barrier) in 24, and that much higher in 11. Only 10 of the lower ones were converged saddles that lead to the products, and those were at most 0.5 eV lower.", "As a test of the program alone, VASP made r²SCAN+rVV10 single points on the same structures for 1099 steps of smaller fragments without spin. Its barriers differed from our DFT code's by a mean 0.004 eV (0.6% of their mean size), and by at most 0.03."], "outcome": "The top is a saddle that was converged on DFT's forces, with a negative curvature along its mode. DFT relaxations from its two sides gave the structures before and after it. Those could stop at 0.05 eV/Å, so either may be a shelf and no true minimum.", "top_above_the_reactants_eV": {"rev-vdW-DF2": 0.19, "r²SCAN+rVV10": 0.16, "optB88-vdW": 0.34, "RPBE": 0.42, "range": "0.26 eV, 94% of their mean size (0.18 eV without RPBE)"}, "reaction_energy_eV": {"rev-vdW-DF2": -0.62, "r²SCAN+rVV10": -0.7, "optB88-vdW": -0.52, "RPBE": -0.39, "range": "0.31 eV, 56% of their mean size (0.18 eV without RPBE)", "signs": "agree"}, "rates": {"about": "By transition-state theory, at kT/h over the highest in free energy of the top and the two sides, with no tunnelling, diffusion or count of equivalent paths. Where two fragments meet, a constant is per site, and is to be multiplied by both coverages. The adsorbate's atoms vibrate harmonically on a rigid slab, with imaginary modes and those under 50 cm⁻¹ raised to that, which understates the entropy of what is loosely bound.", "°C": [200, 300, 400], "forward": {"rev-vdW-DF2_zero_point_change_to_the_top_eV": -0.12, "rev-vdW-DF2_prefactor_over_the_top_at_300_°C_per_s": "1.2e+12", "log10_rate_constant_per_s": {"rev-vdW-DF2": [11.4, 11.5, 11.6], "r²SCAN+rVV10": [11.7, 11.8, 11.8], "optB88-vdW": [9.7, 10.2, 10.5], "RPBE": [8.9, 9.5, 9.9], "range": [2.8, 2.3, 1.9], "range_without_RPBE": [2.0, 1.6, 1.3]}}, "backward": {"rev-vdW-DF2_zero_point_change_to_the_top_eV": -0.02, "rev-vdW-DF2_prefactor_over_the_top_at_300_°C_per_s": "5.9e+12", "log10_rate_constant_per_s": {"rev-vdW-DF2": [4.4, 5.9, 6.9], "r²SCAN+rVV10": [3.8, 5.4, 6.5], "optB88-vdW": [3.7, 5.3, 6.5], "RPBE": [4.3, 5.8, 6.9], "range": [0.7, 0.6, 0.4], "range_without_RPBE": [0.7, 0.6, 0.4]}}}, "in_rev-vdW-DF2": {"apart": {"CH3CH*": "C to 3 Mo", "CH3C*": "C to 4 Mo; C to 1 Mo", "H*": "H to 2 Mo"}, "along_the_path": {"before": {"eV_against_the_top_on_the_structures_mesh": -0.02, "parting_C1–H2_Å": 1.22, "bonded": "C to 4 Mo; H to 2 Mo; C to 1 Mo"}, "top": {"eV_against_the_top_on_the_structures_mesh": 0.0, "parting_C1–H2_Å": 1.38, "bonded": "C to 4 Mo; H to 2 Mo; C to 1 Mo"}, "after": {"eV_against_the_top_on_the_structures_mesh": -0.86, "parting_C1–H2_Å": 3.23, "bonded": "C to 4 Mo; H to 2 Mo; C to 1 Mo"}}, "at_the_top": {"bonds_to_the_slab_Å": {"C1–Mo(s)": [2.12, 2.26, 2.3, 2.31], "H2–Mo(s)": [1.92, 2.07], "C3–Mo(s)": [2.62]}, "own_bonds_Å": {"C1–H2": 1.38, "C1–C3": 1.52, "C3–H4": 1.1, "C3–H5": 1.14, "C3–H6": 1.1}, "bader_charge_e": -1.02, "bader_charges_e": {"C1": -0.86, "H2": -0.14, "C3": -0.02, "H4": 0.03, "H5": -0.06, "H6": 0.02}, "work_function_eV": {"clean": 4.27, "with_it": 4.03}, "d_band_centre_of_the_bonded_atoms_when_clean_eV": -0.17, "largest_move_of_a_slab_atom_Å": 0.17, "wavenumbers_cm-1": "570i 145 193 215 337 380 477 721 952 967 1033 1325 1349 1368 1436 2513 2907 2989", "structure_Å": "C1 0.00 0.00 0.63; H2 -1.30 -0.42 0.41; C3 0.20 -0.55 2.04; H4 0.60 0.22 2.72; H5 0.94 -1.42 2.11; H6 -0.72 -0.98 2.46; Mo(s) -0.75 -0.84 -1.37; Mo(s) 1.06 1.28 -0.69; Mo(s) -1.54 1.60 0.02; Mo(s) 1.75 -1.30 0.06"}}, "run_times": ["a search for a fragment's poses with the learned potential PET-MAD (90 atoms): 151 s on 16 vCPUs (AMD EPYC).", "a search for a step's saddles with the learned potential PET-MAD (90 atoms): 708 s on 16 vCPUs (Intel Xeon).", "rev-vdW-DF2 search for a saddle and its ends in our DFT code, with the learned potential PET-MAD choosing the steps (90 atoms): 1,919 s on 16 vCPUs (Intel Xeon).", "rev-vdW-DF2 relaxation of a slab in our DFT code (84 atoms): 71 s on 16 vCPUs (Intel Xeon).", "rev-vdW-DF2 single point on a slab in our DFT code, with a search for lower electronic states, 3 runs (84 to 90 atoms): 55 to 929 s each on 16 vCPUs (AMD EPYC, Intel Xeon).", "r²SCAN+rVV10 single point on a slab in our DFT code, with a search for lower electronic states, 2 runs (84 to 90 atoms): 183 to 271 s each on 16 vCPUs (AMD EPYC).", "optB88-vdW single point on a slab in our DFT code, with a search for lower electronic states, 2 runs (84 to 90 atoms): 81 to 146 s each on 16 vCPUs (Intel Xeon).", "RPBE single point on a slab in our DFT code, with a search for lower electronic states, 2 runs (84 to 90 atoms): 66 to 168 s each on 16 vCPUs (AMD EPYC, Intel Xeon).", "searches for saddles and their ends with a learned potential, and not DFT (90 atoms): 25 s on one shared H100.", "rev-vdW-DF2 force constants of an adsorbate by finite differences in our DFT code (90 atoms): 1,943 s on 16 vCPUs (Intel Xeon)."]}